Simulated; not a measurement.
{"formula": "PbTe3", "space_group": "Im-3m", "property": "orbital make-up of the electronic states", "method": {"name": "r²SCAN+rVV10, with Löwdin's projections of the states", "program": "our DFT code", "known_error": "In our tests on 61 crystals, our DFT code and VASP agreed within 0.05 eV on a centre and 1 point on a share nine times in ten, but another choice of orbitals often changes a share by 10 to 60% of itself, and typically moves a centre by 0.1 eV, or by 0.3 for an early metal's d and 0.7 for a metal's p."}, "notes": ["Our DFT code projects the states on free atoms' orbitals, made orthogonal by Löwdin's method, and our own script averages over energy, so counts and shares are approximate.", "A shell's centre is the mean energy of the middle 80% of its filled states, over all its element's atoms, and its marks are the means around their 10% and 90% points. Its count includes its share of the bonds, so a formally empty shell has one too.", "Energies are from the Fermi level, and states are counted down to −17 eV. A shell may have gaps between its marks, so its centre is a mean and needn't be a level. Weight in a distant band can pull a mark far out, and the centre too.", "Densities of states are of both spins, and are converged to about 5%, except beside narrow peaks and in dips. Those at the Fermi level are averaged over about 0.1 eV, so beside a steep edge they take in its tail.", "The rest of the states lies in shells that aren't named, such as most elements' outer s, or in no orbital, as between the atoms.", "These states are calculated without spin–orbit coupling, which would split Pb 6p and Te 5p."], "caution": "The crystal's structure or ground state is in some doubt; see the notes after the results.", "structure": {"cell": {"a": 6.426}, "sites": [["Pb", "2a", 0, 0, 0], ["Te", "6b", 0, 0.5, 0.5]], "relaxed_in": "r²SCAN+rVV10", "starting_structure": "a calculated one from the Alexandria database"}, "values": {"filled_shells": {"Pb 6s": {"electrons_per_atom": 1.9, "centre_eV": -7.96, "lower_mark_eV": -10.8, "upper_mark_eV": -2.4}, "Pb 6p": {"electrons_per_atom": 1.9, "centre_eV": null, "lower_mark_eV": null, "upper_mark_eV": -1.0}, "Te 5s": {"electrons_per_atom": 1.9, "centre_eV": -11.27, "lower_mark_eV": -12.7, "upper_mark_eV": -7.1}, "Te 5p": {"electrons_per_atom": 4.1, "centre_eV": -2.9, "lower_mark_eV": -5.9, "upper_mark_eV": -0.7}}, "states_at_the_fermi_level_per_eV_per_atom": 0.36, "mean_states_per_eV_per_atom_in_ranges_from_the_fermi_level": {"−1.5 to 0 eV": 0.53, "−0.3 to 0 eV": 0.45, "0 to 0.3 eV": 0.3, "0 to 1.5 eV": 0.35}, "shares_at_the_fermi_level_percent": {"Te 5p": 82, "Pb 6p": 8, "Te 5s": 6, "Pb 6s": 1, "the rest": 3}, "states_at_the_fermi_level_per_eV_per_atom_of_its_element": {"Pb 6s": 0.015, "Pb 6p": 0.12, "Te 5s": 0.026, "Te 5p": 0.39}}, "ground_state": {"method": "r²SCAN+rVV10", "program": "our DFT code", "energy_above_hull_meV_per_atom": 72, "magnetic_order": "none"}, "notes_on_the_results": {"notes": ["Part of Pb 6p lies far down, among the s bands, which pull its lower mark down to −11.2 eV, and can pull its centre too, which comes out at −3.77 eV, so neither is given as a value.", "Within 1.5 eV of the Fermi level the density of states, per eV and atom and averaged over about 0.1 eV, is highest (0.76) at −0.65 eV. It stays above half of that from −0.97 to −0.08 eV. Within 1.5 eV of the Fermi level it is lowest (0.29) at +0.50 eV.", "The remaining notes are on the crystal's structure and ground state.", "Another structure of this formula, one from Alexandria in space group P4/mmm, lies 9 meV per atom below the crystal.", "Spin–orbit coupling takes the ground state's density of states at the Fermi level from 0.36 to 0.43 per eV per atom."]}, "run_times": {"this_property": ["Our DFT code, r²SCAN+rVV10 single point with density of states (4 atoms, 8×8×8 k-mesh, 15×15×15 k-mesh for the density of states): 16 s on 4 vCPUs (AMD EPYC)."]}}